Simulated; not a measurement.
{"formula": "SrZrO3", "space_group": "Pnma", "property": "relaxed structure and ground state", "method": {"name": "optB88-vdW", "program": "VASP 6.6.1", "in_general": "The crystal is relaxed with density functional theory in VASP, a plane-wave PAW code, using optB88-vdW, a nonlocal van der Waals functional, with spin. DFT starts from a learned potential's guess (PET-MAD or PET-OMat) where that lies near the starting structure, and from the starting structure too where the guess goes far. A few collinear magnetic orders are tried wherever a moment survives, and the relaxation keeps the starting symmetry unless such an order lowers it. All this is at 0 K, for perfectly ordered crystals, without zero-point energy, spin–orbit coupling or a Hubbard U. VASP gives the energies, forces and stresses, and our own optimiser moves the atoms and the cell, with the stress corrected for the finite cutoff."}, "values": {"volume_Å3_per_atom": 13.99, "density_g_per_cm3": 5.38, "formation_energy_eV_per_atom": -3.622, "band_gap_eV": 3.8, "least_direct_gap_eV": 3.82, "magnetic_order": "none"}, "structure": {"cell": {"a": 5.857, "b": 8.23, "c": 5.806}, "sites": [["Sr", "4c", 0.0316, 0.25, 0.4931], ["Zr", "4a", 0, 0, 0], ["O", "4c", 0.4806, 0.25, 0.5761], ["O", "8d", 0.2135, 0.5401, 0.7132]], "relaxed_in": "optB88-vdW", "starting_structure": "a measured one from the Crystallography Open Database", "before_relaxation": {"space_group": "Pnma", "cell": {"a": 5.811, "b": 8.196, "c": 5.791}, "sites": [["Sr", "4c", 0.0242, 0.25, 0.496], ["Zr", "4a", 0, 0, 0], ["O", "4c", 0.488, 0.25, 0.589], ["O", "8d", 0.208, 0.525, 0.7197]]}}, "measured": ["Measured at an unlisted temperature: a = 5.811 Å, b = 8.196 Å and c = 5.791 Å (Cavalcante et al., Solid State Sciences 9, 1020, 2007; COD 1528398). The relaxed volume is 1.5% larger. In the measured cell, the relaxed fractional coordinates put every atom within 0.14 Å of its measured place."], "notes_on_the_results": {"notes": ["Relaxed SrZrO₃: space group Pnma, 20 atoms in the primitive cell, 13.99 Å³ per atom, 5.38 g/cm³", "Neighbours: Sr has 10 O (8 at 2.52 to 2.91 and 2 at 3.26 to 3.32 Å) [2 more O at 3.48 Å]. Zr has 6 O at 2.11 Å [ZrO₆ octahedron]. O1 has 2 Zr at 2.11 Å (155° apart) and 4 Sr (2 at 2.52 to 2.67 and 2 at 3.26 to 3.32 Å). O2 has 2 Zr at 2.11 Å (155° apart) and 3 Sr (1 at 2.55, 1 at 2.80 and 1 at 2.91 Å). The shortest Sr–Zr distance is 3.43 Å.", "Formation energy: −3.622 eV per atom, from fcc Sr (space group Fm-3m), hcp Zr (space group P6_3/mmc) and O₂ molecules.", "Magnetism: no moments survive from a start with parallel spins.", "Band gap (optB88-vdW): 3.80 eV, indirect, from a point near k = (0, 0, 0.13) to Γ. At their nearest, the two edges' k-points lie 0.14 Å⁻¹ apart. The least direct gap is 3.82 eV, at Γ. Here k is in the reciprocal axes of the conventional cell."]}, "run_times": {"this_calculation": ["VASP, optB88-vdW single point, 2 runs (20 atoms): 1.7 min (72 k-points) and 1.8 min (24 k-points, spin-polarised, light settings) on 32 vCPUs.", "The learned potential PET-OMat, finite-difference Hessian to precondition DFT's relaxation (20 atoms): 12 s on 4 vCPUs (AMD EPYC).", "VASP, optB88-vdW relaxation (20 atoms, 24 k-points, 3 steps): 3.3 min on 32 vCPUs (AMD EPYC).", "VASP, optB88-vdW single point with band energies (20 atoms, 36 k-points, bands at 116 k-points): 4.2 min on 32 vCPUs (Intel Xeon).", "Together these used 5.9 vCPU-hours."]}}